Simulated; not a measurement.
{"step": "Al(CH2CHCH2)(N(CH3)2)2* → Al(N(CH3)2)2* + CH2CHCH2*", "face": "IrAl(110)", "about": "Part of a network of reactions for the thermal atomic layer deposition of IrAl on itself. The slab was cut from the crystal at rev-vdW-DF2's lattice (a = 3.006 Å), and is 6.5 Å thick, with its lowest 50% of atoms held and Al and Ir outermost. In rev-vdW-DF2 it had the lowest surface energy, by only 1 to 3%, of 8 endings of 5 low-index faces that aren't polar, each in its smallest cell, at chemical potentials midway between those of the film's equilibria with its two neighbouring solids. In rev-vdW-DF2's tests of this slab with Cl, CO and an adatom, a finer k-mesh than the energies' moved an energy of adsorption by up to 0.04 eV (2.2%), a wider cell (where the site was the same) by 0.02 eV (1.0%), and more held layers by 0.08 eV (4.1%), where the percentages are of those energies' mean size.", "method": "Plane-wave PAW DFT in our DFT code. rev-vdW-DF2 made the structures and vibrations, from starts that learned potentials proposed, and r²SCAN+rVV10, optB88-vdW and RPBE are single points on those structures. optB88-vdW is close kin to rev-vdW-DF2, so their agreement shows little, and RPBE has no dispersion, so it binds large fragments too weakly. A star marks what is adsorbed. Each fragment is alone in its cell on a clean face, where a film that grows is crowded and rough. Energies are electronic, with no zero-point energy unless they say so. The slab is Al56Ir56, with its lowest 56 atoms held, in a cell of 1.79 nm² by 25 Å, with a dipole correction. Its k-mesh is 2×2 shifted for structures and 2×2 shifted for energies, which are extrapolated from a Gaussian smearing of 0.2 eV. Each energy had a search for lower electronic states. rev-vdW-DF2's also tested for a magnet, and the other methods have spin only where it found one. Wavenumbers are with the slab held still, so by the reduced mass the stretch of a bond to one of its atoms is too low, by up to about half where that atom is much the lighter. Reactants and products are each at their lowest found, and apart, from runs that aren't among those timed here. Free molecules and solids were relaxed in rev-vdW-DF2 too, in cells and meshes of their own, and each method has one cutoff for them and the slab. Atoms count as bonded within 1.22 times the sum of their covalent radii plus 0.1 Å, and hollows of different stacking aren't told apart.", "search": "The learned potential PET-MAD began 32 scans, and refined the lowest, which it also tried at 24 other places. Another learned potential climbed from 32 copies of the lowest tops. DFT tried 1 of the lowest paths, and a lower one may exist. Moves between sites and conformers are taken to be faster than the step. One calculator jumped between all these structures, which is the likely cause of any warning on its trajectory's energy.", "known_errors": ["Against 15 barriers of small molecules on Ru, Rh, Ir and NiAl, derived from measurements (three are those of functionals that match molecular beams, one of them RPBE), the mean absolute error was 0.41 eV (46% of the mean size) in rev-vdW-DF2, 0.50 (55%) in r²SCAN+rVV10, 0.35 (39%) in optB88-vdW and 0.16 (18%) in RPBE. On average rev-vdW-DF2 put the 7 from the gas 0.56 eV (77%) too low, the 5 splittings on the surface 0.29 eV (31%) too low and the 3 recombinations 0.28 eV (22%) too high. In rev-vdW-DF2, 29 differences between them of over 0.2 eV (0.87 on average) were 58% off, and 86% had the right sign. So rev-vdW-DF2 missed our pass mark (0.2 eV and 25%, with differences under 50% off and 85% right in sign). RPBE met it. Trends between faces are barely tested. No measured case had a halogen, a precursor or a large ligand, or was on Mo or a silicide.", "In all 26 whole reactions that were checked against tabulated enthalpies (of metal halides, carbonyls and RuO₄), all four methods put the way from the gaseous precursor to the film too far uphill, by a mean 1.6 to 1.9 eV a molecule (47% to 57% of the mean size). Their spread doesn't show this error, and how it's shared among the steps is unknown.", "A random 162 steps were searched again on PET-MAD alone, about three times as hard and from another seed. In rev-vdW-DF2 its top was over 0.1 eV lower (about 14% of a typical barrier) in 24, and that much higher in 11. Only 10 of the lower ones were converged saddles that lead to the products, and those were at most 0.5 eV lower.", "As a test of the program alone, VASP made r²SCAN+rVV10 single points on the same structures for 1099 steps of smaller fragments without spin. Its barriers differed from our DFT code's by a mean 0.004 eV (0.6% of their mean size), and by at most 0.03."], "outcome": "The top is a saddle that was converged on DFT's forces, with a negative curvature along its mode. DFT relaxations from its two sides gave the structures before and after it. Those could stop at 0.05 eV/Å, so either may be a shelf and no true minimum.", "top_above_the_reactants_eV": {"rev-vdW-DF2": 0.6, "r²SCAN+rVV10": 0.36, "optB88-vdW": 0.84, "RPBE": 0.62, "range": "0.48 eV, 79% of their mean size (0.48 eV without RPBE)"}, "top_above_the_free_molecule_eV": {"rev-vdW-DF2": -2.99, "r²SCAN+rVV10": -3.56, "optB88-vdW": -2.83, "RPBE": -0.84, "range": "2.72 eV, 106% of their mean size (0.73 eV without RPBE)", "signs": "agree"}, "reaction_energy_eV": {"rev-vdW-DF2": -0.69, "r²SCAN+rVV10": -0.79, "optB88-vdW": -0.51, "RPBE": -0.77, "range": "0.28 eV, 41% of their mean size (0.28 eV without RPBE)", "signs": "agree"}, "rates": {"about": "By transition-state theory, at kT/h over the highest in free energy of the top and the two sides, with no tunnelling, diffusion or count of equivalent paths. Where two fragments meet, a constant is per site, and is to be multiplied by both coverages. The adsorbate's atoms vibrate harmonically on a rigid slab, with imaginary modes and those under 50 cm⁻¹ raised to that, which understates the entropy of what is loosely bound.", "°C": [200, 300, 400], "forward": {"rev-vdW-DF2_zero_point_change_to_the_top_eV": -0.07, "rev-vdW-DF2_prefactor_over_the_top_at_300_°C_per_s": "2.3e+13", "log10_rate_constant_per_s": {"rev-vdW-DF2": [7.6, 8.7, 9.4], "r²SCAN+rVV10": [10.2, 10.8, 11.2], "optB88-vdW": [5.0, 6.5, 7.6], "RPBE": [7.4, 8.4, 9.2], "range": [5.2, 4.3, 3.6], "range_without_RPBE": [5.2, 4.3, 3.6]}}, "backward": {"rev-vdW-DF2_zero_point_change_to_the_top_eV": -0.06, "rev-vdW-DF2_prefactor_over_the_top_at_300_°C_per_s": "1.0e+13", "log10_rate_constant_per_s": {"rev-vdW-DF2": [-0.1, 2.2, 3.8], "r²SCAN+rVV10": [1.4, 3.5, 4.9], "optB88-vdW": [-0.8, 1.7, 3.4], "RPBE": [-1.2, 1.3, 3.1], "range": [2.6, 2.2, 1.8], "range_without_RPBE": [2.2, 1.8, 1.5]}}, "from_the_gas": {"about": "Of an ideal gas that is trapped at every collision, and then either leaves or takes this step, on 15 sites a nm².", "collisions_per_site_and_s_at_10_Pa": [6500.0, 5900.0, 5400.0], "log10_chance_per_collision": {"rev-vdW-DF2": [0.0, 0.0, 0.0], "r²SCAN+rVV10": [0.0, 0.0, 0.0], "optB88-vdW": [0.0, 0.0, 0.0], "RPBE": [-0.2, -1.4, -2.3], "range": [0.2, 1.4, 2.3], "range_without_RPBE": [0.0, 0.0, 0.0]}}}, "in_rev-vdW-DF2": {"apart": {"Al(CH2CHCH2)(N(CH3)2)2*": "Al to 2 Al and 1 Ir; C to 1 Ir; N to 1 Al (×2)", "Al(N(CH3)2)2*": "Al to 2 Al and 2 Ir; N to 1 Al (×2)", "CH2CHCH2*": "C to 1 Ir (×3)"}, "along_the_path": {"before": {"eV_against_the_top_on_the_structures_mesh": -0.3, "parting_Al1–C7_Å": 2.14, "bonded": "Al to 1 Al and 2 Ir; C to 1 Ir (×2); C to 1 Al; N to 1 Ir"}, "top": {"eV_against_the_top_on_the_structures_mesh": 0.0, "parting_Al1–C7_Å": 2.89, "bonded": "Al to 1 Al and 2 Ir; C to 1 Ir (×2); C to 1 Al; N to 1 Ir"}, "after": {"eV_against_the_top_on_the_structures_mesh": -0.66, "parting_Al1–C7_Å": 4.57, "bonded": "Al to 1 Al and 2 Ir; C to 1 Ir (×3); N to 1 Ir"}}, "at_the_top": {"bonds_to_the_slab_Å": {"Al1–Ir(s)": [2.41, 2.94], "Al1–Al(s)": [2.85], "C2–Ir(s)": [2.21], "C5–Ir(s)": [2.21], "C7–Al(s)": [2.14], "N14–Ir(s)": [2.27]}, "own_bonds_Å": {"C2–C5": 1.43, "C5–C7": 1.49, "Al1–N14": 1.94, "C10–N14": 1.48, "N14–C15": 1.48, "Al1–N23": 1.8, "C19–N23": 1.45, "N23–C24": 1.45}, "bader_charge_e": 0.07, "bader_charges_e": {"Al1": 2.2, "C2": -0.15, "C5": -0.1, "C7": -0.56, "C10": 0.29, "N14": -1.22, "C15": 0.31, "C19": 0.34, "N23": -1.41, "C24": 0.36}, "work_function_eV": {"clean": 5.18, "with_it": 4.43}, "d_band_centre_of_the_bonded_atoms_when_clean_eV": -1.7, "largest_move_of_a_slab_atom_Å": 0.17, "wavenumbers_cm-1": "118i 37 60 69 92 107 113 137 179 188 196 205 227 233 241 276 289 306 310 345 375 379 401 446 468 480 512 538 633 801 892 899 926 959 967 969 997 1007 1050 1064 1078 1098 1121 1126 1140 1152 1168 1194 1253 1316 1369 1383 1391 1401 1410 1417 1421 1426 1428 1434 1442 1447 1450 1467 2746 2848 2854 2870 2879 2889 2890 2921 2933 2942 2966 2972 2973 2990 3007 3017 3051", "structure_Å": "Al1 0.00 0.00 2.04; C2 -1.86 4.51 1.99; H3 -2.91 4.61 2.29; H4 -1.22 5.32 2.37; C5 -1.30 3.20 1.93; H6 -0.27 3.08 2.29; C7 -2.12 1.96 1.96; H8 -3.21 2.21 2.02; H9 -1.93 1.32 2.84; C10 -0.76 -2.57 2.82; H11 0.26 -2.76 2.44; H12 -1.37 -3.47 2.62; H13 -0.70 -2.44 3.92; N14 -1.36 -1.37 2.20; C15 -2.69 -1.21 2.83; H16 -3.32 -2.08 2.61; H17 -3.20 -0.31 2.46; H18 -2.59 -1.12 3.93; C19 1.85 1.35 3.74; H20 1.64 2.35 4.18; H21 2.32 1.51 2.75; H22 2.60 0.86 4.39; N23 0.64 0.56 3.62; C24 0.02 0.34 4.91; H25 0.70 -0.19 5.61; H26 -0.90 -0.25 4.83; H27 -0.25 1.30 5.40; Al(s) -1.54 1.28 0.01; Ir(s) 0.92 0.41 -0.16; Ir(s) -1.51 -1.38 -0.07; Ir(s) -1.50 3.99 -0.13"}}, "notes": ["Whatever has over nine atoms other than H is in a wider cell than the rest. Each energy is taken against its own cell's clean slab.", "No barrier was sought between the gas and its adsorbed state."], "run_times": ["a search for a fragment's poses with the learned potential PET-MAD (139 atoms): 1,061 s on 16 vCPUs (Intel Xeon).", "a search for a step's saddles with the learned potential PET-MAD (139 atoms): 2,464 s on 16 vCPUs (Intel Xeon).", "rev-vdW-DF2 search for a saddle and its ends in our DFT code, with the learned potential PET-MAD choosing the steps (139 atoms): 1,642 s on 16 vCPUs (Intel Xeon).", "rev-vdW-DF2 relaxation of a slab in our DFT code (112 atoms): 81 s on 16 vCPUs (AMD EPYC).", "rev-vdW-DF2 single point on a slab in our DFT code, with a search for lower electronic states, 3 runs (112 to 139 atoms): 57 to 543 s each on 16 vCPUs (AMD EPYC).", "r²SCAN+rVV10 single point on a slab in our DFT code, with a search for lower electronic states, 2 runs (112 to 139 atoms): 178 to 245 s each on 16 vCPUs (AMD EPYC).", "optB88-vdW single point on a slab in our DFT code, with a search for lower electronic states, 2 runs (112 to 139 atoms): 75 to 88 s each on 16 vCPUs (AMD EPYC, Intel Xeon).", "RPBE single point on a slab in our DFT code, with a search for lower electronic states, 2 runs (112 to 139 atoms): 50 to 78 s each on 16 vCPUs (AMD EPYC).", "searches for saddles and their ends with a learned potential, and not DFT (139 atoms): 10 s on one shared H100.", "rev-vdW-DF2 force constants of an adsorbate by finite differences in our DFT code, 5 runs (139 atoms): 1,022 to 2,252 s each on 16 vCPUs (AMD EPYC, Intel Xeon)."]}